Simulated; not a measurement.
{"formula": "ScHf2Co3", "space_group": "P4/mmm", "property": "magnetocrystalline anisotropy and orbital moments", "method": {"name": "r²SCAN with spin–orbit coupling, in the projected form, by second variation, summed by tetrahedra", "program": "dft", "known_error": "On 20 ferromagnetic metals in our tests, given their measured structures and orders, it had the measured easy direction for 16 and the anisotropy constant within a factor of two for 10, but another order can reverse its sign. r²SCAN has no unique form for spins that can tilt. On 60 random magnets with small cells, in the DFT code but with smearing, older PAW data and coarser k-meshes, the spin–orbit part in its multicollinear form, which we trust less, differed from the projected form's by a median of 21%, and had the other sign for 6. In the projected form, second variation came within 10% of self-consistent runs for 56 of the 58 of those that had both."}, "notes": ["The anisotropy field is 2K/M, the magnetic hardness is √(K/μ₀M²), and the bound on the energy product is for a coercivity as large as that field.", "With so heavy an element, second variation can be a third off a self-consistent result.", "The anisotropy is for 0 K, and includes the dipolar energy. We haven't tested the orbital moments against measurements.", "An element's sites are numbered as they come in the structure.", "The remaining notes are on the crystal's structure and ground state.", "r²SCAN can give a metal moments that are too large, or that the real one lacks, and can choose the wrong order."], "values": {"anisotropy_constant_MJ_per_m3": 1.33, "anisotropy_energy_meV_per_magnetic_atom": 0.26, "easy_axis": "c", "direction_is_clear_of_the_k_point_error": true, "anisotropy_field_T": 13, "magnetic_hardness_parameter": 4.89, "bound_on_the_energy_product_kJ_per_m3": 14, "spin_magnetisation_T": 0.26, "orbital_moments_μB": {"spins along c": {"Sc": -0.001, "Hf": -0.024, "Co1": 0.061, "Co2": 0.052}, "spins along a": {"Sc": -0.009, "Hf": -0.018, "Co1": 0.061, "Co2": 0.051}}}, "structure": {"cell": {"a": 3.16, "c": 9.502}, "sites": [["Sc", "1a", 0, 0, 0], ["Hf", "2g", 0, 0, 0.3317], ["Co", "1d", 0.5, 0.5, 0.5], ["Co", "2h", 0.5, 0.5, 0.1752]], "relaxed_in": "r²SCAN", "starting_structure": "a calculated one from the Alexandria database"}, "ground_state": {"method": "r²SCAN", "program": "dft", "energy_above_hull_meV_per_atom": 0, "magnetic_order": "ferromagnetic"}, "notes_on_the_results": {"notes": ["Spin–orbit coupling is added to the collinear state by second variation. In r²SCAN the spin moments within atomic spheres are Sc −0.27, Hf −0.22, Co1 1.34, Co2 1.31 μB.", "The easy axis is c. Spins at right angles to it, along a, cost 0.263 meV per magnetic atom more, so K = 1.33 MJ/m³, to within about 0.19 from the k-points and how they are summed.", "In meV per magnetic atom, the energy along a less that along c is made of +0.238 from spin–orbit coupling in second variation with smearing, +0.025 from removing the smearing and +0.000 from the dipolar fields between the atoms (without a sample's shape). Half the change in each element's spin–orbit energy is Sc −0.004, Hf +0.265, Co −0.010. That splits what two elements cause together equally between them, and would add up to the first part if second order were exact.", "Orbital moments are means over a site's atoms, projected on orthogonalised (Löwdin) atomic orbitals, in second variation, and positive where parallel to the atom's spin.", "The dipolar part is summed over the spin density of the run without spin–orbit coupling. It leaves out each atom's field on itself, taking an atom to be all the points that lie nearest to it.", "In its projected form, r²SCAN sees the spin density only along the direction that is being tested, so a tilt of the spins away from that direction has no exchange field.", "The finest k-mesh has 11,664 points. The directions' energies are summed on it by tetrahedra, which have no smearing but converge more slowly with the k-mesh. The density, the spin and orbital moments and the elements' shares have a Gaussian smearing of 0.1 eV. The PAW data and the cutoff, of 561 eV, are the defaults of the DFT code."]}, "run_times": {"this_property": ["r²SCAN single point (6 atoms, 432 k-points, spin-polarised): 20 s on 4 vCPUs (Intel Xeon).", "NumPy and SciPy, dipolar sum over the spin density: 4 s on 4 vCPUs (Intel Xeon).", "r²SCAN single point with force-theorem magnetic anisotropy, continued from the converged state, 2 runs (6 atoms, 432 k-points, spin-polarised): 2.7 min (3,456-point k-mesh for the non-self-consistent bands) and 6.0 min (11,664-point k-mesh for the non-self-consistent bands) on 4 vCPUs (Intel Xeon).", "Together these used 37 vCPU-minutes."]}}